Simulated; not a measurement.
{"subject": "Diffusion of one Ru adatom on Cu(100) under 1.5% of biaxial tension", "series": ["Adatoms on Cu(100) under 1.5% of biaxial tension, in which the adatom changes", "Ru adatoms on Cu(100), under strain, in which the biaxial strain changes"], "substrate": "The cell has Cu₈₀ and one adatom, in 10.22 × 10.22 Å at 90°, and is 22.6 Å high. It was cut from the fcc crystal (a = 3.561 Å in r²SCAN+rVV10), with close-packed rows along x, and its lowest 32 atoms are held. The clean slab was relaxed in each semilocal method, also from one random shake, which found nothing lower by over 0.02 eV. No other reconstruction was tried, whatever the real face does.", "method": {"r²SCAN+rVV10": "Plane-wave PAW in the DFT code, with a cutoff of 450 eV (the middle of a smooth one), 3 × 3 k-points centred on Γ, Gaussian smearing of 0.15 eV extrapolated to zero, and a dipole correction. Spin is collinear, with a free moment. Each site and saddle is converged to 0.03 eV/Å on DFT's own forces, and each saddle's DFT curvature along its path is negative or nearly zero, unless a doubt says otherwise. Forces had an SCF tolerance of 1e-6 eV an atom, which is looser than the default. Each energy had the default, and the program's search for lower electronic states.", "PBEsol": "Converged in the same way at its own lattice constant (+0.1%), with a cutoff of 420 eV. Its points began at r²SCAN+rVV10's, and it had no search of its own for other sites or paths.", "RPBE": "Converged in the same way at its own lattice constant (+3.2%), with a cutoff of 420 eV. Its points began at r²SCAN+rVV10's, and it had no search of its own for other sites or paths.", "search": "The learned potential PET-MAD-S v1.6.0 and then PET-OMat-S v1.0.0, corrected to this case's 20 r²SCAN+rVV10 points, proposed the structures. From 5 unlike places it found 1 site and traced 1 path between sites, and 2 exchanges with one surface atom, of which DFT followed the lowest if it came within about 0.6 eV of the hops. Every energy here is DFT's, but which sites a saddle joins, and the stability of each point in other directions, rest on that corrected potential.", "left_out": "The energies have no zero-point or thermal part, and no spin–orbit coupling. The cell is neutral, and the surface has no defects but those named."}, "known_errors": ["No measurement on a strained, capped, alloyed or partly covered metal was compared. Against 87 measured barriers on flat faces, mostly of metals, r²SCAN+rVV10's median error is 26% (0.08 eV), more often too high than too low, which misses our mark of 20%. Between cases that share an adatom or a substrate and differ by over 0.1 eV, it has the right order in 169 of 186 pairs, with a mean error of 47% of the mean difference. The measurements have errors too, and those of different laboratories sometimes differ severalfold. On the 67 that all three have, the median errors are 25% in r²SCAN+rVV10, 26% in PBEsol and 19% in RPBE.", "Against 26 measured adsorption energies of metal atoms, nearly all on metals, r²SCAN+rVV10's median error is 26% (0.53 eV; always guessing the measured median gives 15%), and it binds too strongly in 21. That misses our mark of 10%.", "A harder search from other starts, begun on another potential, was made for 24 random cases of this sort. It changed none of 31 barriers by over 0.03 eV, and 2 more had a value in only one of the searches. Rearranged structures are only met by chance, and it met one over 0.1 eV below the usual search's lowest in 1 of those cases. In one its lowest site was 1.6 eV (20%) higher.", "In 15 random cases on flat metals, two more layers with a finer k-mesh and more vacuum changed barriers by a mean of 0.01 eV (2% of their mean size) and at most 0.03 eV, and adsorption energies by a mean of 0.04 eV (1% or less of their mean size) and at most 0.14 eV. In 1 case the larger cell gave no barrier. In one more the two cells' lowest sites were unlike structures, 2.8 eV apart.", "In 11 random cases on flat metals, a wider cell changed barriers by a mean of 0.01 eV (3% of their mean size) and at most 0.07 eV, and adsorption energies by a mean of 0.04 eV (1% of their mean size) and at most 0.11 eV. In one more the two cells' lowest sites were unlike structures, 1.1 eV apart."], "meanings": "An adsorption energy is from the clean slab and the free atom, and is negative where the atom binds. A barrier for hopping is the highest saddle on the lowest route that was found from the adatom's lowest site to a copy of it, less that site's energy. A structure counts as rearranged, and not as a site, if an atom of the slab has left its place, or if the adatom lies over 2 Å below where it would touch the slab from above (by covalent radii). In an exchange the adatom takes a surface atom's place, and that atom becomes the adatom. Its barrier also counts from the lowest site.", "energies_eV": {"barrier for hopping, in the easiest direction": {"r²SCAN+rVV10": 0.767, "PBEsol": 0.969, "RPBE": 0.802}, "barrier for exchange with a surface atom": {"r²SCAN+rVV10": 0.618, "PBEsol": 0.544, "RPBE": 0.476}, "adsorption energy": {"r²SCAN+rVV10": -3.909, "PBEsol": -4.582, "RPBE": -3.233}}, "agreement_between_methods": ["The barrier for hopping spans 0.202 eV among these 3 methods, or 24% of their mean size.", "The adsorption energy spans 1.349 eV among these 3 methods, or 35% of their mean size.", "Of the easiest hop and exchange, exchange is lower in r²SCAN+rVV10, PBEsol and RPBE.", "They agree on the sign of each energy that more than one of them gives."], "rates_per_second": {"about": "At 25, 100, 250 and 400 °C, for crossing one copy of that saddle from the site that its barrier counts from, by transition-state theory with no tunnelling or recrossing. Every method takes r²SCAN+rVV10's prefactors, which treat the adatom alone, on a held slab, as a quantum harmonic oscillator. The prefactors haven't been checked against measurements, and an error of 0.1 eV in a barrier changes a rate 49-fold at 25 °C and 5.6-fold at 400 °C.", "hopping, in the easiest direction": {"prefactor": "3.9e12, 3.9e12, 3.9e12, 3.9e12 (from vibrations of 3.8, 3.8 and 4.6 THz at the site, and 3.5 and 4.8 THz across the saddle)", "r²SCAN+rVV10": "4.3e-1, 1.7e2, 1.6e5, 7.0e6", "PBEsol": "1.6e-4, 3.2e-1, 1.8e3, 2.2e5", "RPBE": "1.1e-1, 5.8e1, 7.3e4, 3.8e6", "fastest_over_slowest": "2.6e3, 5.3e2, 88, 33"}, "exchange with a surface atom": {"prefactor": "3.9e12, 3.9e12, 3.9e12, 3.9e12 (assumed to be that for hopping in the easiest direction, so these rates may be tenfold off or more)", "r²SCAN+rVV10": "1.4e2, 1.8e4, 4.3e6, 9.2e7", "PBEsol": "2.5e3, 1.8e5, 2.2e7, 3.3e8", "RPBE": "3.5e4, 1.5e6, 1.0e8, 1.1e9", "fastest_over_slowest": "2.5e2, 83, 23, 12"}}, "routes_in_r²SCAN+rVV10": {"barrier for hopping, in the easiest direction": "Routes of this height span the whole plane. On the corrected potential one of them has 1 move, of 2.6 Å, and advances by (0.0, -2.6) Å.", "barrier for exchange with a surface atom": "On the corrected potential the Cu atom that is pushed out ends 3.7 Å from where the adatom was."}, "sites_and_saddles_in_r²SCAN+rVV10": {"lowest site": {"place": "a fourfold hollow", "nearest_neighbours_A": "1 Cu at 2.43, 3 Cu at 2.44", "height_over_the_clean_slab's_outermost_atom_A": 1.56, "most_displaced_atom_of_the_slab": "Cu, by 0.09 Å", "adatom's_Bader_charge_e": -0.04, "adatom's_Hirshfeld_moment_muB": 2.24, "cell's_moment_muB": 2.34, "change_in_the_work_function_eV": -0.25, "atoms_around_the_adatom_A": "Ru 0.00 0.00 0.00; Cu -1.33 -1.34 -1.54; Cu -1.33 1.34 -1.54; Cu 1.35 -1.33 -1.53; Cu 1.35 1.34 -1.53; Cu 0.01 0.00 -3.20; Cu -2.55 0.00 -3.25; Cu 0.01 -2.55 -3.25; Cu 0.01 2.56 -3.25; Cu 2.57 0.00 -3.25"}, "saddle of the hop": {"energy_over_the_lowest_site_eV": 0.767, "place": "a bridge", "nearest_neighbours_A": "2 Cu at 2.35", "height_over_the_clean_slab's_outermost_atom_A": 1.74, "most_displaced_atom_of_the_slab": "Cu, by 0.19 Å", "adatom's_Bader_charge_e": 0.07, "adatom's_Hirshfeld_moment_muB": 2.6, "cell's_moment_muB": 2.5, "change_in_the_work_function_eV": -0.32, "adatom's_rough_share_of_the_motion_along_the_path": 0.93, "atoms_around_the_adatom_A": "Ru 0.00 0.00 0.00; Cu 1.43 0.00 -1.86; Cu -1.43 0.00 -1.86; Cu 1.26 2.49 -1.67; Cu -1.26 2.49 -1.67; Cu -1.26 -2.49 -1.67; Cu 1.26 -2.49 -1.67; Cu 0.00 1.29 -3.45; Cu 0.00 -1.29 -3.45"}, "saddle of the exchange": {"energy_over_the_lowest_site_eV": 0.618, "nearest_neighbours_A": "2 Cu at 2.36, 1 Cu at 2.37, 1 Cu at 2.59, 1 Cu at 2.61", "height_over_the_clean_slab's_outermost_atom_A": 0.98, "most_displaced_atom_of_the_slab": "Cu, by 1.41 Å, with its neighbours 2 Cu at 2.27, 1 Ru at 2.37, 1 Cu at 2.48, 1 Cu at 2.51 Å", "adatom's_Bader_charge_e": -0.03, "adatom's_Hirshfeld_moment_muB": 2.11, "cell's_moment_muB": 2.38, "change_in_the_work_function_eV": -0.02, "adatom's_rough_share_of_the_motion_along_the_path": 0.41, "atoms_around_the_adatom_A": "Ru 0.00 0.00 0.00; Cu 1.93 -0.97 -0.97; Cu -0.97 1.93 -0.97; Cu -1.67 -1.67 -0.21; Cu 1.71 1.71 -0.93; Cu 0.39 0.39 -2.55; Cu 0.42 -2.11 -2.59; Cu -2.11 0.42 -2.59; Cu -0.73 -3.58 -0.98; Cu -3.59 -0.73 -0.98; Cu -2.10 -2.10 -2.61; Cu 1.76 -3.45 -0.99; Cu -3.45 1.76 -0.99; Cu 2.97 0.44 -2.69; Cu 0.44 2.97 -2.69"}, "end of the exchange": {"nearest_neighbours_A": "1 Cu at 2.44, 2 Cu at 2.55, 3 Cu at 2.56, 1 Cu at 2.59, 2 Cu at 2.64", "height_over_the_clean_slab's_outermost_atom_A": 0.13, "most_displaced_atom_of_the_slab": "Cu, by 2.48 Å, with its neighbours 1 Cu at 2.38, 2 Cu at 2.41, 1 Ru at 2.44 Å", "place": "in the place of the atom that it pushed out", "adatom's_Bader_charge_e": -0.12, "adatom's_Hirshfeld_moment_muB": 1.4, "cell's_moment_muB": 1.69, "change_in_the_work_function_eV": -0.09, "atoms_around_the_adatom_A": "Ru 0.00 0.00 0.00; Cu -1.38 -1.38 1.47; Cu -0.04 2.55 -0.11; Cu 2.55 -0.04 -0.11; Cu 1.25 1.25 -1.84; Cu -1.32 1.24 -1.82; Cu 1.24 -1.32 -1.82; Cu -1.32 -1.32 -1.80; Cu -2.64 -0.02 -0.07; Cu -0.02 -2.64 -0.07; Cu 2.50 2.50 -0.12; Cu -0.04 -0.04 -3.56; Cu -2.59 2.52 -0.12; Cu 2.52 -2.59 -0.12; Cu -2.63 -2.63 -0.11"}}, "clean_surface": {"work_function_eV": {"r²SCAN+rVV10": 4.57, "PBEsol": 4.61, "RPBE": 4.29}, "top_layer's_d_band_centre_from_the_Fermi_level_eV": {"r²SCAN+rVV10": {"Cu": -2.47}}}, "free_atom": {"moment_muB": {"r²SCAN+rVV10": 4.0, "PBEsol": 4.0, "RPBE": 4.0}}, "run_times": ["r²SCAN+rVV10 relaxation of a bulk metal in the DFT code (1 atoms): 8 s on 8 vCPUs (AMD EPYC).", "r²SCAN+rVV10 relaxation of a clean slab (80 atoms): 384 s on 16 vCPUs (AMD EPYC).", "search for sites and paths on the learned potential PET-MAD-S v1.6.0 (81 atoms): 197 s on 8 vCPUs (Intel Xeon).", "r²SCAN+rVV10 single points that steer the search in the DFT code, 3 runs (81 atoms): 201 to 568 s each on 16 vCPUs (AMD EPYC, Intel Xeon).", "search for sites and paths on the learned potential PET-OMat-S v1.0.0, corrected to the DFT points so far, 2 runs (81 atoms): 256 to 276 s each on 8 vCPUs (AMD EPYC).", "r²SCAN+rVV10 points that settle a minimum, and its search for lower states, in the DFT code, 2 runs (81 atoms): 340 to 599 s each on 16 vCPUs (AMD EPYC).", "r²SCAN+rVV10 points that settle a saddle, and its search for lower states, in the DFT code, 2 runs (81 atoms): 881 to 986 s each on 16 vCPUs (AMD EPYC, Intel Xeon).", "r²SCAN+rVV10 single point of a clean slab, with the search for lower states, in the DFT code (80 atoms): 401 s on 16 vCPUs (AMD EPYC).", "r²SCAN+rVV10 states of a free atom in the DFT code (1 atoms): 40 s on 8 vCPUs (AMD EPYC).", "r²SCAN+rVV10 single points for the adatom's vibrations in the DFT code, 2 runs (81 atoms): 471 to 680 s each on 16 vCPUs (AMD EPYC).", "PBEsol relaxation of a bulk metal in the DFT code (1 atoms): 7 s on 8 vCPUs (AMD EPYC).", "PBEsol relaxation of a clean slab, 2 runs (80 atoms): 16 to 204 s each on 16 vCPUs (AMD EPYC).", "PBEsol single point of a clean slab, with the search for lower states, in the DFT code (80 atoms): 272 s on 16 vCPUs (AMD EPYC).", "PBEsol states of a free atom in the DFT code (1 atoms): 14 s on 8 vCPUs (AMD EPYC).", "PBEsol points that settle a minimum, and its search for lower states, in the DFT code (81 atoms): 475 s on 16 vCPUs (Intel Xeon 6975P-C).", "PBEsol points that settle a saddle, and its search for lower states, in the DFT code, 2 runs (81 atoms): 297 to 826 s each on 16 vCPUs (AMD EPYC, Intel Xeon).", "RPBE relaxation of a bulk metal in the DFT code (1 atoms): 6 s on 8 vCPUs (AMD EPYC).", "RPBE relaxation of a clean slab, 2 runs (80 atoms): 18 to 228 s each on 16 vCPUs (AMD EPYC).", "RPBE single point of a clean slab, with the search for lower states, in the DFT code (80 atoms): 239 s on 16 vCPUs (AMD EPYC).", "RPBE states of a free atom in the DFT code (1 atoms): 16 s on 8 vCPUs (AMD EPYC).", "RPBE points that settle a minimum, and its search for lower states, in the DFT code (81 atoms): 683 s on 16 vCPUs (Intel Xeon).", "RPBE points that settle a saddle, and its search for lower states, in the DFT code, 2 runs (81 atoms): 789 to 1,027 s each on 16 vCPUs (Intel Xeon)."]}